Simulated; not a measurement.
{"formula": "Li2SnS3", "space_group": "C2/c", "property": "Seebeck coefficient against doping and temperature", "of": {"carriers": "electrons"}, "method": {"name": "Boltzmann equation at a constant relaxation time, on HSE06's bands with spin–orbit coupling, as our own script fitted them to its levels and r²SCAN's", "program": "The DFT code and BoltzTraP2 26.3.1", "known_error": "In our only tests with gaps over 1 eV in r²SCAN, on three oxides and TiCoSb, whose gaps reach 2.2 eV, it fell short of all 14 measured coefficients, typically by a third. Our checks add no k-points between the lines that a note describes, so a value can occasionally be off by several times what they show, above all where many bands cross near an edge, as in a supercell."}, "notes": ["Each mass is that of one parabolic band with as many electrons and the same conductivity or Seebeck coefficient.", "The values without an axis are for grains of all orientations side by side. In so low a symmetry the axes are the conductivity's principal ones, which are found anew at each doping and temperature.", "While one sign of carrier conducts, the coefficient depends on how the relaxation time changes with energy, and not on its length. The second set of values has scattering in proportion to the density of states, which in doped crystals missed measurements by more, nearly always falling short, and sometimes had the wrong sign.", "Doping only moves the Fermi level in the static crystal's bands, which is crude at 10²¹ per cm³. Phonon drag and polarons are left out, and whether the crystal can be so doped or so heated isn't calculated.", "The remaining notes are on the crystal's structure and ground state.", "The crystal lies 8 meV per atom above another structure of this formula, one built by analogy with a form of Li₂SnSe₃, in space group Cc.", "A real form can lie above another if it is made at high pressure or temperature. DFT can also misrank two forms, as r²SCAN puts rutile above anatase, and hcp Co above bcc.", "The gap in r²SCAN is typically 20 to 30% too narrow, by our tests."], "values": {"net_doping_per_cm3": [1e+18, 1e+19, 1e+20, 1e+21], "seebeck_coefficient_microvolt_per_K": {"300 K": [-506, -311, -143, -61], "600 K": [-631, -434, -248, -97], "900 K": [-694, -496, -302, -125]}, "seebeck_coefficient_with_scattering_by_density_of_states_microvolt_per_K": {"300 K": [-447, -252, -77, -22], "600 K": [-540, -343, -155, -43], "900 K": [-607, -410, -218, -73]}, "seebeck_coefficient_by_axis_microvolt_per_K": {"best conducting": {"300 K": [-507, -312, -143, -59], "600 K": [-626, -429, -243, -90], "900 K": [-685, -487, -293, -111]}, "second": {"300 K": [-495, -300, -132, -64], "600 K": [-625, -428, -245, -108], "900 K": [-700, -503, -310, -143]}, "third": {"300 K": [-522, -328, -165, -64], "600 K": [-656, -458, -269, -101], "900 K": [-712, -514, -318, -139]}}, "conductivity_over_relaxation_time_1e18_per_ohm_m_s": {"300 K": [0.03, 0.3, 2.8, 20], "600 K": [0.024, 0.24, 2.3, 17], "900 K": [0.02, 0.2, 1.9, 15]}, "conductivity_over_relaxation_time_by_axis_1e18_per_ohm_m_s": {"best conducting": {"300 K": [0.052, 0.52, 4.9, 33], "600 K": [0.042, 0.42, 4.0, 29], "900 K": [0.033, 0.33, 3.2, 25]}, "second": {"300 K": [0.026, 0.25, 2.2, 14], "600 K": [0.019, 0.19, 1.8, 13], "900 K": [0.016, 0.15, 1.5, 12]}, "third": {"300 K": [0.012, 0.12, 1.2, 11], "600 K": [0.012, 0.12, 1.2, 9.8], "900 K": [0.011, 0.1, 1.0, 8.9]}}, "fermi_level_above_the_conduction_band_bottom_eV": {"300 K": [-0.09, -0.02, 0.06, 0.2], "600 K": [-0.24, -0.12, 0.01, 0.19], "900 K": [-0.43, -0.25, -0.07, 0.16]}, "conductivity_mass_in_electron_masses": {"300 K": [0.94, 0.95, 1.0, 1.4], "600 K": [1.2, 1.2, 1.2, 1.6], "900 K": [1.4, 1.4, 1.5, 1.8]}, "seebeck_mass_in_electron_masses": {"300 K": [1.1, 1.1, 1.2, 2.1], "600 K": [1.4, 1.5, 1.5, 1.7], "900 K": [1.6, 1.6, 1.6, 1.6]}, "highest_power_factor_over_relaxation_time_1e10_W_per_m_K2_s": {"300 K": 9.2, "600 K": 20, "900 K": 27}, "doping_at_that_power_factor_per_cm3": {"300 K": 6e+20, "600 K": 5e+20, "900 K": 5e+20}, "seebeck_coefficient_at_that_power_factor_microvolt_per_K": {"300 K": -84, "600 K": -146, "900 K": -171}, "with_a_coefficient_of_at_least_100_microvolt_per_K": {"highest_power_factor_over_relaxation_time_1e10_W_per_m_K2_s": {"300 K": 8.0}, "doping_at_that_power_factor_per_cm3": {"300 K": 3e+20}, "seebeck_coefficient_at_that_power_factor_microvolt_per_K": {"300 K": -100}}, "gap_of_these_bands_eV": 2.32}, "structure": {"cell": {"a": 6.42, "b": 11.128, "c": 12.447, "beta": 99.88}, "sites": [["Li", "4c", 0.25, 0.25, 0], ["Li", "4e", 0, 0.5827, 0.25], ["Li", "8f", 0.2432, 0.0852, 0.5], ["Sn", "4e", 0, 0.2501, 0.25], ["Sn", "4e", 0, 0.9165, 0.25], ["S", "8f", 0.1119, 0.0828, 0.1306], ["S", "8f", 0.1346, 0.4079, 0.1287], ["S", "8f", 0.1351, 0.2424, 0.6305]], "relaxed_in": "r²SCAN", "starting_structure": "a measured one from the Crystallography Open Database"}, "ground_state": {"method": "r²SCAN", "program": "dft", "energy_above_hull_meV_per_atom": 8, "magnetic_order": "none"}, "notes_on_the_results": {"notes": ["The bands are r²SCAN's, corrected by a fit to HSE06's own levels at 36 k-points. Near the edges the fit misses a point that is left out of it by about 5 meV, on average.", "The bands have a gap of 2.32 eV, against a gap of 1.81 eV in r²SCAN with spin–orbit coupling.", "The sums count the calculated bands' states within 1.2 eV of the band edges, with BoltzTraP2's limit on the Fermi function's argument (fd._FD_XMAX) set to 60. For the second set, our script finds the mean squared velocity at each energy in bins of 0.005 meV, on up to eight randomly shifted k-meshes.", "BoltzTraP2 interpolated the bands from 3,226 k-points that symmetry leaves distinct, and misses further points near the edges by about 2 meV. The crystal's lattice planes lie up to 12.3 Å apart, so each k-point near a band edge was put on a line of 16 across the zone, at right angles to those planes. As a check, the sums were repeated with lines of half as many, and with a Fourier series that is smoother from one line to the next, each time with other random shifts. That changes the given tables of Seebeck coefficients and conductivities by 1% or less, with a coefficient's size taken as at least 86 μV/K and at most 500.", "The highest power factor is sought among the dopings of 10¹⁷ to 10²¹ per cm³ that give the coefficient the carriers' own sign, and leave the Fermi level within 0.5 eV of the gap. At 300 K its coefficient is under 100 μV/K in size, so the carriers' own conduction of heat would leave a poor thermoelectric."]}, "run_times": {"this_property": ["r²SCAN+SOC single point with band energies, 9 runs (24 atoms, 24 k-points): from 12 s (bands at 6 k-points) to 81 s (bands at 101 k-points) on 16 vCPUs, summing to 6.6 min.", "Gaussian-process model of a hybrid's correction to the bands, 3 runs: 4 to 6 s each on 4 vCPUs (Intel Xeon), summing to 14 s.", "HSE06+SOC single point with band energies, 3 runs (24 atoms, 12 k-points, light settings): from 71 s (bands at 9 k-points) to 93 s (bands at 12 k-points) on 32 vCPUs (AMD EPYC), summing to 4.2 min.", "r²SCAN+SOC single point with band energies, 28 runs (24 atoms, 24 k-points): from 76 s to 6.5 min (both of those: bands at 101 k-points) on 16 vCPUs (Intel Xeon), summing to 70 min.", "BoltzTraP2, band interpolation and Boltzmann transport, 3 runs (24 atoms, 19 bands): from 33 s (1,618 irreducible k-points) to 75 s (3,226 irreducible k-points) on 4 vCPUs (AMD EPYC), summing to 3.0 min.", "Together these used 23 vCPU-hours."]}}